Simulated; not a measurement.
{"formula": "YMgPt2", "space_group": "P4/mmm", "property": "orbital make-up of the electronic states", "method": {"name": "r²SCAN, with Löwdin's projections of the states", "program": "our DFT code", "known_error": "In our tests on 61 crystals, our DFT code and VASP agreed within 0.05 eV on a centre and 1 point on a share nine times in ten, but another choice of orbitals often changes a share by 10 to 60% of itself, and typically moves a centre by 0.1 eV, or by 0.3 for an early metal's d and 0.7 for a metal's p."}, "notes": ["Our DFT code projects the states on free atoms' orbitals, made orthogonal by Löwdin's method, and our own script averages over energy, so counts and shares are approximate.", "A shell's centre is the mean energy of the middle 80% of its filled states, over all its element's atoms, and its marks are the means around their 10% and 90% points. Its count includes its share of the bonds, so a formally empty shell has one too.", "Energies are from the Fermi level, and states are counted down to −12 eV, or −17 for Y 4d. A shell may have gaps between its marks, so its centre is a mean and needn't be a level. Weight in a distant band can pull a mark far out, and the centre too.", "Densities of states are of both spins, and are converged to about 5%, except beside narrow peaks and in dips. Those at the Fermi level are averaged over about 0.1 eV, so beside a steep edge they take in its tail.", "The d shell of Y is wide enough to take in part of the neighbours' states, so its weight in the filled states and at the Fermi level can be too high.", "These states are calculated without spin–orbit coupling, which would split Pt 5d."], "caution": "Some of these results are doubtful; see the notes after them.", "structure": {"cell": {"a": 4.663, "c": 3.431}, "sites": [["Y", "1a", 0, 0, 0], ["Mg", "1c", 0.5, 0.5, 0], ["Pt", "2e", 0, 0.5, 0.5]], "relaxed_in": "r²SCAN", "starting_structure": "a calculated one from the Alexandria database"}, "values": {"filled_shells": {"Y 4d": {"electrons_per_atom": 2.2, "centre_eV": -3.54, "lower_mark_eV": -5.2, "upper_mark_eV": -0.7}, "Pt 5d": {"electrons_per_atom": 9.2, "centre_eV": -3.41, "lower_mark_eV": -4.6, "upper_mark_eV": -2.1}}, "states_at_the_fermi_level_per_eV_per_atom": 0.37, "mean_states_per_eV_per_atom_in_ranges_from_the_fermi_level": {"−1.5 to 0 eV": 0.32, "−0.3 to 0 eV": 0.35, "0 to 0.3 eV": 0.46, "0 to 1.5 eV": 0.47}, "shares_at_the_fermi_level_percent": {"Y 4d": 33, "Pt 5d": 25, "the rest": 42}, "states_at_the_fermi_level_per_eV_per_atom_of_its_element": {"Y 4d": 0.5, "Pt 5d": 0.18}}, "ground_state": {"method": "r²SCAN", "program": "our DFT code", "energy_above_hull_meV_per_atom": 100, "magnetic_order": "none"}, "notes_on_the_results": {"notes": ["Within 1.5 eV of the Fermi level the density of states, per eV and atom and averaged over about 0.1 eV, is highest (0.57) at the upper end of that range. Within 1.5 eV of the Fermi level it is lowest (0.22) at −0.90 eV.", "The rest of the states lies in shells that aren't named, such as most elements' outer s, or in no orbital, as between the atoms. At the Fermi level it is so large that the named shells are a poor description. Most metals' empty p shells aren't projected on, so their neighbours' counts and shares take in part of that weight.", "The remaining notes are on the crystal's structure and ground state.", "Another structure of this formula, one built by analogy with a form of TmMgPt₂, in space group Fm-3m, lies 28 meV per atom below the crystal."]}, "run_times": {"this_property": ["Our DFT code, r²SCAN single point with density of states (4 atoms, 640 k-points, 3,724-point k-mesh for the density of states): 23 s on 4 vCPUs (Intel Xeon)."]}}